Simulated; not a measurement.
{"formula": "La3Pd5", "space_group": "P-62m", "property": "relaxed structure and formation energy", "method": {"name": "r²SCAN", "program": "dft", "known_error": "On alloys and other crystals with few anions or none in our tests, it missed measured formation enthalpies by 0.05 eV per atom and volumes by 1.5% on average. Its competing phases and elements may have used any of our builds. Put on one zero, their energies agreed within 0.13 meV per atom in nine of ten, but about one magnetic run in fifty ended in another state."}, "notes": ["A learned potential took the relaxation's first steps, and DFT finished it. No distortion of lower symmetry was looked for, except any that an order of spins or orbitals brings, so the crystal may be unstable against one.", "The hull is built from a list of measured and predicted phases of these elements, in the same method. Most of those were relaxed by a learned potential and then loosely by DFT, which in a few left the potential's cell as it was.", "In our tests the cohesive energies of 22 transition metals missed by 0.4 eV per atom on average, and a compound carries its elements' errors in proportion.", "The states at the Fermi level are averaged over about 0.1 eV.", "A label such as Pd1 counts that element's sites, in the structure's order."], "structure": {"cell": {"a": 7.171, "c": 4.041}, "sites": [["La", "3f", 0.3509, 0, 0], ["Pd", "2d", "1/3", "2/3", 0.5], ["Pd", "3g", 0.7708, 0, 0.5]], "relaxed_in": "r²SCAN", "before_relaxation": {"source": "a calculated one, made by putting other elements into a structure from the Materials Project or the Crystallography Open Database and relaxing it with the learned potential PET-OMat", "space_group": "P-62m", "cell": {"a": 7.246, "c": 4.026}, "sites": [["La", "3f", 0.3514, 0, 0], ["Pd", "2d", "1/3", "2/3", 0.5], ["Pd", "3g", 0.7703, 0, 0.5]]}}, "values": {"formation_energy_eV_per_atom": -0.874, "energy_above_hull_meV_per_atom": 6, "cohesive_energy_eV_per_atom": 4.91, "band_gap_eV": 0.0, "states_at_fermi_level_per_eV_per_atom": 0.39, "unenhanced_sommerfeld_coefficient_mJ_per_K2_per_mol_of_atoms": 0.93, "density_g_per_cm3": 8.76, "volume_Å3_per_atom": 22.49, "magnetic_order": "none", "dimensions_of_bonding": 3, "is_polar": false, "nearest_neighbours_Å": {"Pd–Pd": 2.84, "La–Pd": 3.0}, "neighbours": {"La": "10 Pd (4 at 3.00, 4 at 3.08 and 2 at 3.63 Å) and 6 La at 4.04 Å", "Pd1": "3 Pd at 2.84 Å and 6 La at 3.08 Å", "Pd2": "4 Pd (2 at 2.84 and 2 at 2.85 Å) and 6 La (4 at 3.00 and 2 at 3.63 Å)"}, "lowest_mixture_of_other_formulas": [{"formula": "LaPd2", "space_group": "Cmcm", "share_of_atoms": 0.562, "formation_energy_eV_per_atom": -0.837, "structure_is_from": "Alexandria"}, {"formula": "La3Pd4", "space_group": "R-3", "share_of_atoms": 0.438, "formation_energy_eV_per_atom": -0.856, "structure_is_from": "the Materials Project"}], "energy_above_that_mixture_meV_per_atom": -28}, "notes_on_the_results": {"notes": ["The formation energy is relative to double hcp La and fcc Pd (ferromagnetic in r²SCAN, unlike the real metal; the moments lower that metal by about 10 meV per Pd atom).", "The crystal lies 6 meV per atom above another structure of this formula, one built by analogy with a form of La₃Ge₅, in space group Fdd2. That structure has a formation energy of −0.879 eV per atom and 22.6 Å³ per atom, and is listed with 16 atoms in its primitive cell. On its own mesh of k-points, that structure's gap is zero in r²SCAN.", "The relaxed crystal is itself among the listed phases, one built by analogy with a form of Ce₃Pd₅.", "No lower state came from starting with parallel spins."]}, "run_times": {"relaxation_and_ground_state": ["The learned potential PET-MAD, first guess at the structure, which DFT may not use (8 atoms): 11 s on 4 vCPUs (Intel Xeon).", "r²SCAN single point, 5 runs (8 atoms): from 9 s (225 k-points, light settings) to 21 s (588 k-points) on 4 vCPUs (AMD EPYC), summing to 82 s.", "r²SCAN relaxation (8 atoms, 243 k-points, 5 steps): 25 s on 4 vCPUs (AMD EPYC).", "r²SCAN single point with band energies (8 atoms, 360 k-points, bands at 120 k-points): 45 s on 4 vCPUs (AMD EPYC).", "Together these used 11 vCPU-minutes."]}}